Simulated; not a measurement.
{"formula": "CsCeCr2O8", "space_group": "C2/m", "property": "electric field gradients and quadrupole couplings", "method": {"name": "r²SCAN+U (U = 1 eV on Ce and 1 eV on Cr)", "program": "dft", "known_error": "In our tests on 74 crystals, none a known magnet or with a U, 83 quadrupole couplings lay typically 10% from the measured ones, but small ones can be far off, and in four salts with nearly degenerate d orbitals Fe's Mössbauer splittings were mostly 1.6 to 3 times too large."}, "notes": ["The gradients are for atoms at rest. Vzz is the tensor's principal value of largest size. A coupling is the size of eQVzz/h, for the isotope's tabulated quadrupole moment Q (Stone, IAEA, INDC(NDS)-0833, 2021). A site's number counts its element's sites in the structure's order.", "Spin–orbit coupling is left out, which can move the gradients at and beside Ce. In our tests it moved some heavy elements' by next to nothing, and Bi's in Bi₂Se₃ by over half.", "The gradients are those of the magnetic state, whose order, uneven filling of the orbitals or slight distortion can give a site a gradient or an asymmetry that the structure's symmetry forbids. Where it makes a site's atoms differ, the largest is given. An NQR line leaves out the hyperfine field of that order, which would split it.", "The remaining notes are on the crystal's structure and ground state.", "In our tests on UO₂, CeO₂ and CeF₃, the gap in r²SCAN+U was about 1 to 3 eV too narrow (against the measured gaps in Chen and Kaltsoyannis, J. Phys. Chem. C 126, 11426, 2022; Lukens et al., Chemical Science, 2023; and Itoh et al., Journal of Luminescence, 2009).", "r²SCAN+U can choose the wrong magnetic order, or give one to a crystal that really has none."], "caution": "The crystal's structure or ground state is in some doubt; see the notes after the results.", "values": {"sites": {"Cs": {"Vzz_1e21_V_per_m2": -7.35, "asymmetry": 0.37, "isotope": "133Cs", "quadrupole_coupling_size_MHz": 0.61, "highest_NQR_line_MHz": 0.129}, "Ce": {"Vzz_1e21_V_per_m2": null}, "Cr": {"Vzz_1e21_V_per_m2": -1.38, "asymmetry": 0.58, "isotope": "53Cr", "quadrupole_coupling_size_MHz": 4.99, "highest_NQR_line_MHz": 2.63}, "O1": {"Vzz_1e21_V_per_m2": 3.59, "asymmetry": 0.61, "Vzz_axis": "towards a neighbouring Cr", "isotope": "17O", "quadrupole_coupling_size_MHz": 2.22, "highest_NQR_line_MHz": 0.627}, "O2": {"Vzz_1e21_V_per_m2": 2.18, "asymmetry": 0.02, "Vzz_axis": "towards a neighbouring Cr", "isotope": "17O", "quadrupole_coupling_size_MHz": 1.35, "highest_NQR_line_MHz": 0.405}, "O3": {"Vzz_1e21_V_per_m2": 3.9, "asymmetry": 0.48, "Vzz_axis": "towards a neighbouring Cr", "isotope": "17O", "quadrupole_coupling_size_MHz": 2.42, "highest_NQR_line_MHz": 0.696}}}, "structure": {"cell": {"a": 9.247, "b": 5.903, "c": 8.916, "beta": 95.28}, "sites": [["Cs", "2a", 0, 0, 0], ["Ce", "2c", 0, 0, 0.5], ["Cr", "4i", 0.3843, 0, 0.7123], ["O", "4i", 0.253, 0, 0.5745], ["O", "4i", 0.3214, 0, 0.8736], ["O", "8j", 0.0155, 0.2698, 0.3036]], "relaxed_in": "r²SCAN+U (U = 1 eV on Ce and 1 eV on Cr)", "starting_structure": "a calculated one from the Alexandria database"}, "ground_state": {"method": "r²SCAN+U", "program": "dft", "energy_above_hull_meV_per_atom": 50, "magnetic_order": "ferromagnetic", "kind_of_order_is_decided_in_this_method": false}, "notes_on_the_results": {"notes": ["In 10²¹ V/m², Vzz comes out as −8.91 (asymmetry 0.02) at Ce. That isn't given as a value, since the f shell may be partly filled, and this calculation can't be relied on for which of its orbitals are filled.", "By Löwdin's projections, O1's p orbital along the axis of Vzz holds 1.51 electrons, and the two across it 1.63 each on average; O2's p orbital along the axis of Vzz holds 1.48 electrons, and the two across it 1.57 each on average; O3's p orbital along the axis of Vzz holds 1.50 electrons, and the two across it 1.63 each on average. These counts move charge from anions to cations, so they compare only between sites with like neighbours, and to about 0.03 electron. In our tests an imbalance of under 0.2 electron followed the gradient poorly.", "The remaining notes are on the crystal's structure and ground state.", "The magnetic order is undecided, since the lowest states are too close to rank with confidence.", "The electrons with a U may settle in several states, and this is the lowest that a search found in this cell."]}, "run_times": {"this_property": ["r²SCAN+U single point with electric field gradients (12 atoms, 224 k-points, spin-polarised): 75 s on 16 vCPUs (Intel Xeon).", "r²SCAN+U single point (12 atoms, 224 k-points, spin-polarised): 79 s on 16 vCPUs (Intel Xeon).", "Together these used 41 vCPU-minutes."]}}